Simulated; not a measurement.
{"material": "amorphous B₀.₈Ti₀.₂O₁.₆ on GaN", "family": "amorphous insulators on GaN and silicon carbide", "design": {"channel": "GaN", "host": "B", "guest": "Ti", "share": 0.2, "nitrogen": 0}, "what": "one periodic stack of amorphous B₀.₈Ti₀.₂O₁.₆ and GaN(0001), with two interfaces", "formula": "Ga120Ti10B40H18N120O89", "method": "Quenched from the melt with the learned potential PET-MAD, and partly relaxed in r²SCAN with the channel's inner planes held. The barriers use this stack's line-up, HSE06 edges for the channel, and dielectric-dependent PBE0 edges for the vibrating glass. The channel is two mirrored halves, whose backs are capped with hydrogen and face each other across a gap.", "check_against_measurements": {"summary": "Barriers for holes were compared with 18 photoemission values from three groups, mostly of simple oxides on GaN. A change of insulator within one group's values was 0.63 eV off, against 1.03 eV for predicting no change, but among the metal oxides alone it was hardly better than predicting no change. Barriers for electrons failed the same check (1.6 eV off, no better than no change), and oxynitrides, the interface's own dipole and the other properties are unchecked.", "properties": {"barrier for holes": {"bar": "missed, with an error in a change of 0.63 eV, where 0.5 was allowed and predicting no change gives 1.03", "least_change_taken_as_resolved": "0.65 eV"}}, "failed": {"barrier for electrons": "an error in a change of 1.63 eV, against a bar of 0.50 and 1.60 for predicting no change"}}, "known_limit": "Against 12 measured cases on GaN and SiC, ten of this method's conduction edges were within about 0.8 eV, as often high as low. MgO's was about 3 eV too low, and that of an oxide of Al and Ti 1.5 eV too high. So a change in the barrier for electrons between insulators was no better than predicting none.", "caveats": ["By our own rule, a cell is partly crystallised if its cations' strongest Bragg peak is over half a perfect crystal's. Glassy ones have 0.15 to 0.4 of it, and some lie between.", "The hybrid's gaps of these glasses can miss those of real films by about 2 eV either way. Silica's is 9.9 eV against a measured 8.9 (Afanas'ev and Stesmans, 2000), and MgO's barriers on GaN are 2.3 eV for holes and 0.1 for electrons, against a measured 1.2 and 2.8 (Supardan and colleagues, 2019)."], "quench_ps": 13.8, "partly_crystallised": false, "strongest_bragg_peak_of_the_cations": 0.134, "barriers_ev": {"electrons": 3.249, "holes": 0.985}, "r2scan_gap_at_one_k_point_ev": 0.92, "largest_force_left_ev_angstrom": 0.704, "structure_from_learned_potential": {"lattice_angstrom": [[9.567, 5.524, 0.0], [-9.567, 5.524, 0.0], [0.0, 0.0, 48.074]], "sites_fractional": [["Ga", 0.0023, 0.5046, 0.5863], ["Ga", 0.1604, 0.8357, 0.5835], ["Ga", 0.0042, 0.0038, 0.5842], ["Ga", 0.1604, 0.3303, 0.581], ["Ga", 0.3335, 0.6691, 0.5818], ["Ga", 0.3317, 0.1707, 0.5841], ["Ga", 0.4903, 0.4991, 0.5839], ["Ga", 0.6647, 0.8332, 0.5835], ["Ga", 0.4984, 0.9996, 0.583], ["Ga", 0.6661, 0.3374, 0.5852], ["Ga", 0.8326, 0.675, 0.5837], ["Ga", 0.8306, 0.1681, 0.5779], ["N", 0.1657, 0.6707, 0.5709], ["N", 0.3305, 0.0018, 0.5713], ["N", 0.1654, 0.1662, 0.5687], ["N", 0.3269, 0.4989, 0.5688], ["N", 0.5012, 0.835, 0.5696], ["N", 0.5016, 0.3378, 0.5709], ["N", 0.661, 0.6633, 0.5706], ["N", 0.8337, 0.0017, 0.5711], ["N", 0.6644, 0.1695, 0.5702], ["N", 0.8354, 0.5062, 0.5727], ["N", 0.9971, 0.835, 0.569], ["N", 0.9949, 0.3371, 0.5699], ["Ga", 0.1661, 0.6671, 0.53], ["Ga", 0.3322, 0.0003, 0.5301], ["Ga", 0.1667, 0.1659, 0.5291], ["Ga", 0.3332, 0.4999, 0.5289], ["Ga", 0.5004, 0.8335, 0.5293], ["Ga", 0.5003, 0.3341, 0.5301], ["Ga", 0.6658, 0.6654, 0.5298], ["Ga", 0.834, 0.9989, 0.5294], ["Ga", 0.6651, 0.1672, 0.5291], ["Ga", 0.834, 0.5011, 0.5308], ["Ga", 0.9997, 0.8334, 0.5293], ["Ga", 0.0006, 0.3354, 0.5289], ["N", 0.0, 0.5, 0.5163], ["N", 0.1667, 0.8333, 0.5163], ["N", 0.0, 0.0, 0.5163], ["N", 0.1667, 0.3333, 0.5163], ["N", 0.3333, 0.6667, 0.5163], ["N", 0.3333, 0.1667, 0.5163], ["N", 0.5, 0.5, 0.5163], ["N", 0.6667, 0.8333, 0.5163], ["N", 0.5, 0.0, 0.5163], ["N", 0.6667, 0.3333, 0.5163], ["N", 0.8333, 0.6667, 0.5163], ["N", 0.8333, 0.1667, 0.5163], ["Ga", 0.0, 0.5, 0.4756], ["Ga", 0.1667, 0.8333, 0.4756], ["Ga", 0.0, 0.0, 0.4756], ["Ga", 0.1667, 0.3333, 0.4756], ["Ga", 0.3333, 0.6667, 0.4756], ["Ga", 0.3333, 0.1667, 0.4756], ["Ga", 0.5, 0.5, 0.4756], ["Ga", 0.6667, 0.8333, 0.4756], ["Ga", 0.5, 0.0, 0.4756], ["Ga", 0.6667, 0.3333, 0.4756], ["Ga", 0.8333, 0.6667, 0.4756], ["Ga", 0.8333, 0.1667, 0.4756], ["N", 0.1667, 0.6667, 0.4623], ["N", 0.3333, 1.0, 0.4623], ["N", 0.1667, 0.1667, 0.4623], ["N", 0.3333, 0.5, 0.4623], ["N", 0.5, 0.8333, 0.4623], ["N", 0.5, 0.3333, 0.4623], ["N", 0.6667, 0.6667, 0.4623], ["N", 0.8333, 1.0, 0.4623], ["N", 0.6667, 0.1667, 0.4623], ["N", 0.8333, 0.5, 0.4623], ["N", 0.0, 0.8333, 0.4623], ["N", 1.0, 0.3333, 0.4623], ["Ga", 0.1667, 0.6667, 0.4216], ["Ga", 0.3333, 1.0, 0.4216], ["Ga", 0.1667, 0.1667, 0.4216], ["Ga", 0.3333, 0.5, 0.4216], ["Ga", 0.5, 0.8333, 0.4216], ["Ga", 0.5, 0.3333, 0.4216], ["Ga", 0.6667, 0.6667, 0.4216], ["Ga", 0.8333, 1.0, 0.4216], ["Ga", 0.6667, 0.1667, 0.4216], ["Ga", 0.8333, 0.5, 0.4216], ["Ga", 0.0, 0.8333, 0.4216], ["Ga", 1.0, 0.3333, 0.4216], ["N", 0.0, 0.5, 0.4082], ["N", 0.1667, 0.8333, 0.4082], ["N", 0.0, 0.0, 0.4082], ["N", 0.1667, 0.3333, 0.4082], ["N", 0.3333, 0.6667, 0.4082], ["N", 0.3333, 0.1667, 0.4082], ["N", 0.5, 0.5, 0.4082], ["N", 0.6667, 0.8333, 0.4082], ["N", 0.5, 0.0, 0.4082], ["N", 0.6667, 0.3333, 0.4082], ["N", 0.8333, 0.6667, 0.4082], ["N", 0.8333, 0.1667, 0.4082], ["Ga", 0.0, 0.5, 0.3675], ["Ga", 0.1667, 0.8333, 0.3675], ["Ga", 0.0, 0.0, 0.3675], ["Ga", 0.1667, 0.3333, 0.3675], ["Ga", 0.3333, 0.6667, 0.3675], ["Ga", 0.3333, 0.1667, 0.3675], ["Ga", 0.5, 0.5, 0.3675], ["Ga", 0.6667, 0.8333, 0.3675], ["Ga", 0.5, 0.0, 0.3675], ["Ga", 0.6667, 0.3333, 0.3675], ["Ga", 0.8333, 0.6667, 0.3675], ["Ga", 0.8333, 0.1667, 0.3675], ["N", 0.1667, 0.6667, 0.3542], ["N", 0.3333, 1.0, 0.3542], ["N", 0.1667, 0.1667, 0.3542], ["N", 0.3333, 0.5, 0.3542], ["N", 0.5, 0.8333, 0.3542], ["N", 0.5, 0.3333, 0.3542], ["N", 0.6667, 0.6667, 0.3542], ["N", 0.8333, 1.0, 0.3542], ["N", 0.6667, 0.1667, 0.3542], ["N", 0.8333, 0.5, 0.3542], ["N", 0.0, 0.8333, 0.3542], ["N", 1.0, 0.3333, 0.3542], ["H", 0.3333, 1.0, 0.333], ["H", 0.1667, 0.1667, 0.333], ["H", 0.3333, 0.5, 0.333], ["H", 0.5, 0.8333, 0.333], ["H", 0.6667, 0.6667, 0.333], ["H", 0.6667, 0.1667, 0.333], ["H", 0.8333, 0.5, 0.333], ["H", 0.0, 0.8333, 0.333], ["H", 1.0, 0.3333, 0.333], ["Ga", 0.9959, 0.4987, 0.007], ["Ga", 0.1621, 0.8297, 0.0], ["Ga", 0.9971, 0.9974, 0.0013], ["Ga", 0.1699, 0.3341, 0.0004], ["Ga", 0.3318, 0.6673, 0.0003], ["Ga", 0.3217, 0.1633, 0.0008], ["Ga", 0.4993, 0.499, 0.0009], ["Ga", 0.6633, 0.8283, 0.9992], ["Ga", 0.4974, 0.9994, 0.0012], ["Ga", 0.66, 0.3354, 0.9994], ["Ga", 0.8368, 0.6662, 0.0014], ["Ga", 0.8342, 0.1657, 0.9989], ["N", 0.1644, 0.6643, 0.014], ["N", 0.33, 0.0008, 0.0131], ["N", 0.1601, 0.1657, 0.0147], ["N", 0.3347, 0.5031, 0.0137], ["N", 0.4983, 0.8337, 0.0136], ["N", 0.4903, 0.3272, 0.0135], ["N", 0.6688, 0.6645, 0.0137], ["N", 0.8289, 0.9969, 0.0127], ["N", 0.667, 0.1694, 0.0115], ["N", 0.8282, 0.4944, 0.015], ["N", 0.0012, 0.8332, 0.0148], ["N", 0.0013, 0.333, 0.013], ["Ga", 0.1681, 0.668, 0.0549], ["Ga", 0.3328, 0.0005, 0.0539], ["Ga", 0.1661, 0.1664, 0.0546], ["Ga", 0.3339, 0.5006, 0.0541], ["Ga", 0.5004, 0.8333, 0.054], ["Ga", 0.4984, 0.3323, 0.0541], ["Ga", 0.6672, 0.6668, 0.054], ["Ga", 0.8325, 0.999, 0.0536], ["Ga", 0.6672, 0.1676, 0.0533], ["Ga", 0.8313, 0.4994, 0.0553], ["Ga", 0.0006, 0.8335, 0.0545], ["Ga", 0.0004, 0.3316, 0.0545], ["N", 0.0, 0.5, 0.0673], ["N", 0.1667, 0.8333, 0.0673], ["N", 0.0, 0.0, 0.0673], ["N", 0.1667, 0.3333, 0.0673], ["N", 0.3333, 0.6667, 0.0673], ["N", 0.3333, 0.1667, 0.0673], ["N", 0.5, 0.5, 0.0673], ["N", 0.6667, 0.8333, 0.0673], ["N", 0.5, 0.0, 0.0673], ["N", 0.6667, 0.3333, 0.0673], ["N", 0.8333, 0.6667, 0.0673], ["N", 0.8333, 0.1667, 0.0673], ["Ga", 0.0, 0.5, 0.108], ["Ga", 0.1667, 0.8333, 0.108], ["Ga", 0.0, 0.0, 0.108], ["Ga", 0.1667, 0.3333, 0.108], ["Ga", 0.3333, 0.6667, 0.108], ["Ga", 0.3333, 0.1667, 0.108], ["Ga", 0.5, 0.5, 0.108], ["Ga", 0.6667, 0.8333, 0.108], ["Ga", 0.5, 0.0, 0.108], ["Ga", 0.6667, 0.3333, 0.108], ["Ga", 0.8333, 0.6667, 0.108], ["Ga", 0.8333, 0.1667, 0.108], ["N", 0.1667, 0.6667, 0.1214], ["N", 0.3333, 1.0, 0.1214], ["N", 0.1667, 0.1667, 0.1214], ["N", 0.3333, 0.5, 0.1214], ["N", 0.5, 0.8333, 0.1214], ["N", 0.5, 0.3333, 0.1214], ["N", 0.6667, 0.6667, 0.1214], ["N", 0.8333, 1.0, 0.1214], ["N", 0.6667, 0.1667, 0.1214], ["N", 0.8333, 0.5, 0.1214], ["N", 0.0, 0.8333, 0.1214], ["N", 1.0, 0.3333, 0.1214], ["Ga", 0.1667, 0.6667, 0.1621], ["Ga", 0.3333, 1.0, 0.1621], ["Ga", 0.1667, 0.1667, 0.1621], ["Ga", 0.3333, 0.5, 0.1621], ["Ga", 0.5, 0.8333, 0.1621], ["Ga", 0.5, 0.3333, 0.1621], ["Ga", 0.6667, 0.6667, 0.1621], ["Ga", 0.8333, 1.0, 0.1621], ["Ga", 0.6667, 0.1667, 0.1621], ["Ga", 0.8333, 0.5, 0.1621], ["Ga", 0.0, 0.8333, 0.1621], ["Ga", 1.0, 0.3333, 0.1621], ["N", 0.0, 0.5, 0.1754], ["N", 0.1667, 0.8333, 0.1754], ["N", 0.0, 0.0, 0.1754], ["N", 0.1667, 0.3333, 0.1754], ["N", 0.3333, 0.6667, 0.1754], ["N", 0.3333, 0.1667, 0.1754], ["N", 0.5, 0.5, 0.1754], ["N", 0.6667, 0.8333, 0.1754], ["N", 0.5, 0.0, 0.1754], ["N", 0.6667, 0.3333, 0.1754], ["N", 0.8333, 0.6667, 0.1754], ["N", 0.8333, 0.1667, 0.1754], ["Ga", 0.0, 0.5, 0.2161], ["Ga", 0.1667, 0.8333, 0.2161], ["Ga", 0.0, 0.0, 0.2161], ["Ga", 0.1667, 0.3333, 0.2161], ["Ga", 0.3333, 0.6667, 0.2161], ["Ga", 0.3333, 0.1667, 0.2161], ["Ga", 0.5, 0.5, 0.2161], ["Ga", 0.6667, 0.8333, 0.2161], ["Ga", 0.5, 0.0, 0.2161], ["Ga", 0.6667, 0.3333, 0.2161], ["Ga", 0.8333, 0.6667, 0.2161], ["Ga", 0.8333, 0.1667, 0.2161], ["N", 0.1667, 0.6667, 0.2294], ["N", 0.3333, 1.0, 0.2294], ["N", 0.1667, 0.1667, 0.2294], ["N", 0.3333, 0.5, 0.2294], ["N", 0.5, 0.8333, 0.2294], ["N", 0.5, 0.3333, 0.2294], ["N", 0.6667, 0.6667, 0.2294], ["N", 0.8333, 1.0, 0.2294], ["N", 0.6667, 0.1667, 0.2294], ["N", 0.8333, 0.5, 0.2294], ["N", 0.0, 0.8333, 0.2294], ["N", 1.0, 0.3333, 0.2294], ["H", 0.3333, 1.0, 0.2506], ["H", 0.1667, 0.1667, 0.2506], ["H", 0.3333, 0.5, 0.2506], ["H", 0.5, 0.8333, 0.2506], ["H", 0.6667, 0.6667, 0.2506], ["H", 0.6667, 0.1667, 0.2506], ["H", 0.8333, 0.5, 0.2506], ["H", 0.0, 0.8333, 0.2506], ["H", 1.0, 0.3333, 0.2506], ["B", 0.6948, 0.3842, 0.6459], ["O", 0.7066, 0.0704, 0.6444], ["O", 0.4811, 0.9896, 0.9624], ["O", 0.7538, 0.3603, 0.7833], ["O", 0.3608, 0.6462, 0.7106], ["O", 0.8711, 0.1521, 0.865], ["O", 0.87, 0.6559, 0.8228], ["O", 0.6897, 0.1715, 0.9417], ["B", 0.5813, 0.193, 0.7356], ["O", 0.2967, 0.3779, 0.8769], ["B", 0.9663, 0.2421, 0.8484], ["Ti", 0.8854, 0.5157, 0.7642], ["O", 0.2348, 0.9891, 0.8529], ["Ti", 0.3283, 0.8271, 0.9381], ["O", 0.0089, 0.885, 0.7767], ["B", 0.6305, 0.4874, 0.9533], ["O", 0.1251, 0.0717, 0.8229], ["O", 0.9696, 0.6686, 0.6897], ["O", 0.3395, 0.2157, 0.6206], ["O", 0.459, 0.1799, 0.7458], ["O", 0.5209, 0.0893, 0.664], ["O", 0.4265, 0.8707, 0.731], ["Ti", 0.2631, 0.3019, 0.6387], ["B", 0.9763, 0.5592, 0.7009], ["O", 0.4193, 0.9238, 0.8736], ["B", 0.4534, 0.7895, 0.7126], ["O", 0.6539, 0.3865, 0.9636], ["Ti", 0.1447, 0.558, 0.6529], ["O", 0.8778, 0.8101, 0.7045], ["O", 0.1938, 0.7986, 0.9089], ["B", 0.0947, 0.8328, 0.9192], ["O", 0.2372, 0.6114, 0.7525], ["B", 0.9467, 0.7779, 0.6854], ["O", 0.9054, 0.663, 0.9674], ["O", 0.6822, 0.3137, 0.6221], ["O", 0.7449, 0.3588, 0.6697], ["O", 0.3373, 0.655, 0.6199], ["O", 0.6623, 0.4897, 0.6462], ["O", 0.655, 0.082, 0.885], ["O", 0.9972, 0.8566, 0.6618], ["B", 0.9965, 0.8639, 0.6329], ["O", 0.658, 0.1634, 0.7541], ["O", 0.52, 0.5041, 0.9626], ["O", 0.2179, 0.7458, 0.6569], ["O", 0.1076, 0.817, 0.6221], ["O", 0.2131, 0.1361, 0.7153], ["O", 0.5687, 0.8432, 0.6969], ["O", 0.8605, 0.1595, 0.9135], ["O", 0.7656, 0.7922, 0.7851], ["O", 0.9265, 0.5055, 0.727], ["B", 0.1367, 0.0268, 0.9499], ["B", 0.4233, 0.041, 0.7938], ["O", 0.0569, 0.3278, 0.8332], ["O", 0.4903, 0.9849, 0.62], ["O", 0.479, 0.5594, 0.7878], ["B", 0.8751, 0.775, 0.7765], ["O", 0.593, 0.5117, 0.6921], ["O", 0.0501, 0.3844, 0.764], ["B", 0.6508, 0.5667, 0.6672], ["O", 0.6288, 0.2535, 0.7107], ["Ti", 0.0728, 0.0661, 0.7866], ["B", 0.3359, 0.4072, 0.9039], ["B", 0.7715, 0.0877, 0.67], ["O", 0.841, 0.6491, 0.7645], ["O", 0.4178, 0.5372, 0.9139], ["Ti", 0.4842, 0.6766, 0.9405], ["B", 0.3618, 0.5597, 0.6321], ["B", 0.8978, 0.0861, 0.748], ["O", 0.3813, 0.1749, 0.6815], ["O", 0.8471, 0.7404, 0.6219], ["O", 0.1856, 0.4168, 0.7233], ["O", 0.2924, 0.2918, 0.9213], ["B", 0.7086, 0.2552, 0.6889], ["B", 0.2048, 0.847, 0.6445], ["Ti", 0.2273, 0.8335, 0.8651], ["B", 0.3148, 0.4658, 0.8553], ["O", 0.7951, 0.9673, 0.736], ["O", 0.3767, 0.4554, 0.8315], ["B", 0.0719, 0.3318, 0.7396], ["O", 0.2153, 0.3454, 0.9636], ["O", 0.2378, 0.7357, 0.8364], ["B", 0.3928, 0.0799, 0.6655], ["B", 0.8132, 0.1681, 0.9395], ["O", 0.8861, 0.1787, 0.9624], ["B", 0.2765, 0.6375, 0.8346], ["O", 0.1271, 0.2936, 0.6181], ["O", 0.019, 0.9778, 0.9643], ["O", 0.1883, 0.2088, 0.6708], ["O", 0.1529, 0.9728, 0.926], ["O", 0.6196, 0.6698, 0.7296], ["Ti", 0.6012, 0.711, 0.7674], ["B", 0.2608, 0.558, 0.7285], ["Ti", 0.3406, 0.2454, 0.7408], ["O", 0.3352, 0.6735, 0.9616], ["B", 0.5155, 0.0107, 0.8908], ["O", 0.3213, 0.6143, 0.8098], ["O", 0.2803, 0.5691, 0.8583], ["O", 0.7216, 0.5839, 0.9342], ["B", 0.5554, 0.0732, 0.9404], ["O", 0.4659, 0.8015, 0.9202], ["O", 0.6676, 0.8074, 0.6209], ["O", 0.024, 0.9884, 0.621], ["O", 0.7714, 0.1756, 0.6898], ["O", 0.0288, 0.5039, 0.6241], ["O", 0.3128, 0.0445, 0.8061], ["B", 0.1188, 0.5277, 0.7674], ["B", 0.7919, 0.1318, 0.8887], ["B", 0.2552, 0.1681, 0.6885], ["O", 0.3939, 0.9324, 0.7767], ["O", 0.0238, 0.7234, 0.8654], ["O", 0.9823, 0.1993, 0.7317], ["O", 0.2763, 0.9809, 0.6526], ["O", 0.2086, 0.8238, 0.964], ["O", 0.045, 0.5068, 0.6854], ["B", 0.3915, 0.54, 0.8092], ["O", 0.9577, 0.7376, 0.921], ["B", 0.5732, 0.0488, 0.6417], ["O", 0.2278, 0.2066, 0.7702], ["B", 0.4508, 0.8776, 0.7591], ["Ti", 0.7517, 0.8732, 0.7027], ["B", 0.5553, 0.5385, 0.7175], ["B", 0.2271, 0.0381, 0.8272], ["B", 0.8614, 0.662, 0.9409], ["O", 0.0522, 0.5825, 0.782], ["O", 0.4702, 0.0339, 0.9172], ["O", 0.5566, 0.15, 0.7993], ["B", 0.2606, 0.2753, 0.9484], ["B", 0.9461, 0.6888, 0.8434], ["O", 0.5314, 0.8256, 0.7697], ["O", 0.6333, 0.7918, 0.9623], ["O", 0.4329, 0.4954, 0.6219], ["O", 0.4543, 0.4296, 0.7321], ["B", 0.6578, 0.2235, 0.7798], ["O", 0.2847, 0.4955, 0.6556], ["O", 0.6937, 0.7047, 0.6611], ["O", 0.9284, 0.0895, 0.776], ["O", 0.2632, 0.1532, 0.9606], ["B", 0.7352, 0.7538, 0.6339], ["O", 0.8295, 0.008, 0.6765]]}, "structure_after_r2scan": {"lattice_angstrom": [[9.567, 5.524, 0.0], [-9.567, 5.524, 0.0], [0.0, 0.0, 48.074]], "sites_fractional": [["Ga", 0.0019, 0.503, 0.5876], ["Ga", 0.1595, 0.8325, 0.5824], ["Ga", 0.004, 0.0019, 0.5842], ["Ga", 0.1587, 0.327, 0.5822], ["Ga", 0.334, 0.6685, 0.5815], ["Ga", 0.3317, 0.1708, 0.5844], ["Ga", 0.4889, 0.499, 0.5849], ["Ga", 0.6619, 0.8337, 0.5852], ["Ga", 0.5005, 0.0002, 0.583], ["Ga", 0.6658, 0.338, 0.585], ["Ga", 0.8322, 0.6743, 0.5836], ["Ga", 0.8276, 0.1668, 0.5795], ["N", 0.1646, 0.6671, 0.5707], ["N", 0.3316, 0.0012, 0.5718], ["N", 0.1654, 0.165, 0.5688], ["N", 0.3252, 0.4962, 0.5692], ["N", 0.501, 0.8344, 0.569], ["N", 0.501, 0.3388, 0.5709], ["N", 0.6599, 0.6637, 0.5711], ["N", 0.8324, 0.0009, 0.5717], ["N", 0.6645, 0.1718, 0.5695], ["N", 0.8364, 0.5062, 0.5727], ["N", 0.9964, 0.8335, 0.5684], ["N", 0.9941, 0.3352, 0.5707], ["Ga", 0.1658, 0.6661, 0.5301], ["Ga", 0.333, 0.0006, 0.5303], ["Ga", 0.1668, 0.166, 0.5293], ["Ga", 0.3329, 0.4993, 0.5294], ["Ga", 0.5008, 0.8334, 0.5293], ["Ga", 0.5004, 0.3347, 0.5304], ["Ga", 0.6653, 0.6655, 0.5304], ["Ga", 0.8334, 0.9989, 0.53], ["Ga", 0.6657, 0.1677, 0.5292], ["Ga", 0.8344, 0.5012, 0.5311], ["Ga", 0.9993, 0.8332, 0.529], ["Ga", 0.0002, 0.3351, 0.5297], ["N", 0.0, 0.5, 0.5163], ["N", 0.1667, 0.8333, 0.5163], ["N", 0.0, 0.0, 0.5163], ["N", 0.1667, 0.3333, 0.5163], ["N", 0.3333, 0.6667, 0.5163], ["N", 0.3333, 0.1667, 0.5163], ["N", 0.5, 0.5, 0.5163], ["N", 0.6667, 0.8333, 0.5163], ["N", 0.5, 0.0, 0.5163], ["N", 0.6667, 0.3333, 0.5163], ["N", 0.8333, 0.6667, 0.5163], ["N", 0.8333, 0.1667, 0.5163], ["Ga", 0.0, 0.5, 0.4756], ["Ga", 0.1667, 0.8333, 0.4756], ["Ga", 0.0, 0.0, 0.4756], ["Ga", 0.1667, 0.3333, 0.4756], ["Ga", 0.3333, 0.6667, 0.4756], ["Ga", 0.3333, 0.1667, 0.4756], ["Ga", 0.5, 0.5, 0.4756], ["Ga", 0.6667, 0.8333, 0.4756], ["Ga", 0.5, 0.0, 0.4756], ["Ga", 0.6667, 0.3333, 0.4756], ["Ga", 0.8333, 0.6667, 0.4756], ["Ga", 0.8333, 0.1667, 0.4756], ["N", 0.1667, 0.6667, 0.4623], ["N", 0.3333, 1.0, 0.4623], ["N", 0.1667, 0.1667, 0.4623], ["N", 0.3333, 0.5, 0.4623], ["N", 0.5, 0.8333, 0.4623], ["N", 0.5, 0.3333, 0.4623], ["N", 0.6667, 0.6667, 0.4623], ["N", 0.8333, 1.0, 0.4623], ["N", 0.6667, 0.1667, 0.4623], ["N", 0.8333, 0.5, 0.4623], ["N", 0.0, 0.8333, 0.4623], ["N", 1.0, 0.3333, 0.4623], ["Ga", 0.1667, 0.6667, 0.4216], ["Ga", 0.3333, 1.0, 0.4216], ["Ga", 0.1667, 0.1667, 0.4216], ["Ga", 0.3333, 0.5, 0.4216], ["Ga", 0.5, 0.8333, 0.4216], ["Ga", 0.5, 0.3333, 0.4216], ["Ga", 0.6667, 0.6667, 0.4216], ["Ga", 0.8333, 1.0, 0.4216], ["Ga", 0.6667, 0.1667, 0.4216], ["Ga", 0.8333, 0.5, 0.4216], ["Ga", 0.0, 0.8333, 0.4216], ["Ga", 1.0, 0.3333, 0.4216], ["N", 0.0, 0.5, 0.4082], ["N", 0.1667, 0.8333, 0.4082], ["N", 0.0, 0.0, 0.4082], ["N", 0.1667, 0.3333, 0.4082], ["N", 0.3333, 0.6667, 0.4082], ["N", 0.3333, 0.1667, 0.4082], ["N", 0.5, 0.5, 0.4082], ["N", 0.6667, 0.8333, 0.4082], ["N", 0.5, 0.0, 0.4082], ["N", 0.6667, 0.3333, 0.4082], ["N", 0.8333, 0.6667, 0.4082], ["N", 0.8333, 0.1667, 0.4082], ["Ga", 0.0, 0.5, 0.3675], ["Ga", 0.1667, 0.8333, 0.3675], ["Ga", 0.0, 0.0, 0.3675], ["Ga", 0.1667, 0.3333, 0.3675], ["Ga", 0.3333, 0.6667, 0.3675], ["Ga", 0.3333, 0.1667, 0.3675], ["Ga", 0.5, 0.5, 0.3675], ["Ga", 0.6667, 0.8333, 0.3675], ["Ga", 0.5, 0.0, 0.3675], ["Ga", 0.6667, 0.3333, 0.3675], ["Ga", 0.8333, 0.6667, 0.3675], ["Ga", 0.8333, 0.1667, 0.3675], ["N", 0.1667, 0.6667, 0.3542], ["N", 0.3333, 1.0, 0.3542], ["N", 0.1667, 0.1667, 0.3542], ["N", 0.3333, 0.5, 0.3542], ["N", 0.5, 0.8333, 0.3542], ["N", 0.5, 0.3333, 0.3542], ["N", 0.6667, 0.6667, 0.3542], ["N", 0.8333, 1.0, 0.3542], ["N", 0.6667, 0.1667, 0.3542], ["N", 0.8333, 0.5, 0.3542], ["N", 0.0, 0.8333, 0.3542], ["N", 1.0, 0.3333, 0.3542], ["H", 0.3333, 1.0, 0.333], ["H", 0.1667, 0.1667, 0.333], ["H", 0.3333, 0.5, 0.333], ["H", 0.5, 0.8333, 0.333], ["H", 0.6667, 0.6667, 0.333], ["H", 0.6667, 0.1667, 0.333], ["H", 0.8333, 0.5, 0.333], ["H", 0.0, 0.8333, 0.333], ["H", 1.0, 0.3333, 0.333], ["Ga", 0.9986, 0.4996, 0.0061], ["Ga", 0.1652, 0.8296, 0.9992], ["Ga", 0.0008, 0.9978, 0.0003], ["Ga", 0.174, 0.3342, 0.999], ["Ga", 0.3347, 0.6675, 0.9998], ["Ga", 0.325, 0.1629, 0.0005], ["Ga", 0.503, 0.4998, 0.0006], ["Ga", 0.6661, 0.8287, 0.9986], ["Ga", 0.5004, 0.0, 0.0003], ["Ga", 0.6632, 0.336, 0.9991], ["Ga", 0.8409, 0.6675, 0.0009], ["Ga", 0.838, 0.1662, 0.9982], ["N", 0.1673, 0.6647, 0.0137], ["N", 0.3334, 0.0008, 0.0128], ["N", 0.1633, 0.1663, 0.0143], ["N", 0.3374, 0.5031, 0.0132], ["N", 0.501, 0.8344, 0.0132], ["N", 0.4933, 0.3277, 0.0134], ["N", 0.6722, 0.6657, 0.0135], ["N", 0.8326, 0.9975, 0.0122], ["N", 0.6704, 0.1699, 0.0112], ["N", 0.831, 0.4954, 0.0148], ["N", 0.0048, 0.8343, 0.0145], ["N", 0.0053, 0.3341, 0.0123], ["Ga", 0.1684, 0.6681, 0.0546], ["Ga", 0.3333, 0.0005, 0.0537], ["Ga", 0.1661, 0.1665, 0.0543], ["Ga", 0.334, 0.5005, 0.0537], ["Ga", 0.5007, 0.8335, 0.0537], ["Ga", 0.4986, 0.3324, 0.0539], ["Ga", 0.6677, 0.6671, 0.0538], ["Ga", 0.8329, 0.9989, 0.0532], ["Ga", 0.6675, 0.1675, 0.053], ["Ga", 0.8316, 0.4995, 0.055], ["Ga", 0.0009, 0.8338, 0.0543], ["Ga", 0.001, 0.3318, 0.054], ["N", 0.0, 0.5, 0.0673], ["N", 0.1667, 0.8333, 0.0673], ["N", 0.0, 0.0, 0.0673], ["N", 0.1667, 0.3333, 0.0673], ["N", 0.3333, 0.6667, 0.0673], ["N", 0.3333, 0.1667, 0.0673], ["N", 0.5, 0.5, 0.0673], ["N", 0.6667, 0.8333, 0.0673], ["N", 0.5, 0.0, 0.0673], ["N", 0.6667, 0.3333, 0.0673], ["N", 0.8333, 0.6667, 0.0673], ["N", 0.8333, 0.1667, 0.0673], ["Ga", 0.0, 0.5, 0.108], ["Ga", 0.1667, 0.8333, 0.108], ["Ga", 0.0, 0.0, 0.108], ["Ga", 0.1667, 0.3333, 0.108], ["Ga", 0.3333, 0.6667, 0.108], ["Ga", 0.3333, 0.1667, 0.108], ["Ga", 0.5, 0.5, 0.108], ["Ga", 0.6667, 0.8333, 0.108], ["Ga", 0.5, 0.0, 0.108], ["Ga", 0.6667, 0.3333, 0.108], ["Ga", 0.8333, 0.6667, 0.108], ["Ga", 0.8333, 0.1667, 0.108], ["N", 0.1667, 0.6667, 0.1214], ["N", 0.3333, 1.0, 0.1214], ["N", 0.1667, 0.1667, 0.1214], ["N", 0.3333, 0.5, 0.1214], ["N", 0.5, 0.8333, 0.1214], ["N", 0.5, 0.3333, 0.1214], ["N", 0.6667, 0.6667, 0.1214], ["N", 0.8333, 1.0, 0.1214], ["N", 0.6667, 0.1667, 0.1214], ["N", 0.8333, 0.5, 0.1214], ["N", 0.0, 0.8333, 0.1214], ["N", 1.0, 0.3333, 0.1214], ["Ga", 0.1667, 0.6667, 0.1621], ["Ga", 0.3333, 1.0, 0.1621], ["Ga", 0.1667, 0.1667, 0.1621], ["Ga", 0.3333, 0.5, 0.1621], ["Ga", 0.5, 0.8333, 0.1621], ["Ga", 0.5, 0.3333, 0.1621], ["Ga", 0.6667, 0.6667, 0.1621], ["Ga", 0.8333, 1.0, 0.1621], ["Ga", 0.6667, 0.1667, 0.1621], ["Ga", 0.8333, 0.5, 0.1621], ["Ga", 0.0, 0.8333, 0.1621], ["Ga", 1.0, 0.3333, 0.1621], ["N", 0.0, 0.5, 0.1754], ["N", 0.1667, 0.8333, 0.1754], ["N", 0.0, 0.0, 0.1754], ["N", 0.1667, 0.3333, 0.1754], ["N", 0.3333, 0.6667, 0.1754], ["N", 0.3333, 0.1667, 0.1754], ["N", 0.5, 0.5, 0.1754], ["N", 0.6667, 0.8333, 0.1754], ["N", 0.5, 0.0, 0.1754], ["N", 0.6667, 0.3333, 0.1754], ["N", 0.8333, 0.6667, 0.1754], ["N", 0.8333, 0.1667, 0.1754], ["Ga", 0.0, 0.5, 0.2161], ["Ga", 0.1667, 0.8333, 0.2161], ["Ga", 0.0, 0.0, 0.2161], ["Ga", 0.1667, 0.3333, 0.2161], ["Ga", 0.3333, 0.6667, 0.2161], ["Ga", 0.3333, 0.1667, 0.2161], ["Ga", 0.5, 0.5, 0.2161], ["Ga", 0.6667, 0.8333, 0.2161], ["Ga", 0.5, 0.0, 0.2161], ["Ga", 0.6667, 0.3333, 0.2161], ["Ga", 0.8333, 0.6667, 0.2161], ["Ga", 0.8333, 0.1667, 0.2161], ["N", 0.1667, 0.6667, 0.2294], ["N", 0.3333, 1.0, 0.2294], ["N", 0.1667, 0.1667, 0.2294], ["N", 0.3333, 0.5, 0.2294], ["N", 0.5, 0.8333, 0.2294], ["N", 0.5, 0.3333, 0.2294], ["N", 0.6667, 0.6667, 0.2294], ["N", 0.8333, 1.0, 0.2294], ["N", 0.6667, 0.1667, 0.2294], ["N", 0.8333, 0.5, 0.2294], ["N", 0.0, 0.8333, 0.2294], ["N", 1.0, 0.3333, 0.2294], ["H", 0.3333, 1.0, 0.2506], ["H", 0.1667, 0.1667, 0.2506], ["H", 0.3333, 0.5, 0.2506], ["H", 0.5, 0.8333, 0.2506], ["H", 0.6667, 0.6667, 0.2506], ["H", 0.6667, 0.1667, 0.2506], ["H", 0.8333, 0.5, 0.2506], ["H", 0.0, 0.8333, 0.2506], ["H", 1.0, 0.3333, 0.2506], ["B", 0.6943, 0.3813, 0.6464], ["O", 0.7438, 0.0857, 0.6481], ["O", 0.4889, 0.9918, 0.9613], ["O", 0.78, 0.4002, 0.7824], ["O", 0.3927, 0.6492, 0.7111], ["O", 0.8931, 0.1943, 0.864], ["O", 0.9112, 0.63, 0.816], ["O", 0.6982, 0.1727, 0.9405], ["B", 0.5991, 0.2216, 0.7367], ["O", 0.3865, 0.3799, 0.8762], ["B", 0.9825, 0.2236, 0.8445], ["Ti", 0.9147, 0.5731, 0.771], ["O", 0.2221, 0.9319, 0.8463], ["Ti", 0.3359, 0.827, 0.9377], ["O", 0.0626, 0.9548, 0.7837], ["B", 0.6392, 0.4893, 0.953], ["O", 0.1996, 0.113, 0.8272], ["O", 0.9419, 0.6463, 0.6865], ["O", 0.3484, 0.2224, 0.6206], ["O", 0.49, 0.2196, 0.751], ["O", 0.534, 0.078, 0.6616], ["O", 0.4592, 0.8706, 0.7339], ["Ti", 0.2718, 0.3056, 0.6395], ["B", 0.9667, 0.5647, 0.7048], ["O", 0.4319, 0.9209, 0.8724], ["B", 0.4856, 0.7918, 0.7149], ["O", 0.6593, 0.3857, 0.9631], ["Ti", 0.1184, 0.5411, 0.6576], ["O", 0.9184, 0.8337, 0.7045], ["O", 0.2027, 0.7955, 0.9082], ["B", 0.1048, 0.8307, 0.9185], ["O", 0.2604, 0.6152, 0.7515], ["B", 0.9591, 0.7779, 0.6843], ["O", 0.9129, 0.6657, 0.9671], ["O", 0.6812, 0.3159, 0.6218], ["O", 0.7478, 0.3486, 0.6688], ["O", 0.3533, 0.671, 0.619], ["O", 0.66, 0.4853, 0.6482], ["O", 0.6684, 0.0838, 0.8831], ["O", 0.0195, 0.8543, 0.6606], ["B", 0.0032, 0.854, 0.6319], ["O", 0.6943, 0.2068, 0.7523], ["O", 0.5314, 0.5096, 0.9626], ["O", 0.1982, 0.7289, 0.6587], ["O", 0.1016, 0.7952, 0.62], ["O", 0.2579, 0.1641, 0.7184], ["O", 0.6026, 0.8516, 0.6994], ["O", 0.8725, 0.1676, 0.9125], ["O", 0.821, 0.851, 0.7954], ["O", 0.9324, 0.5493, 0.7324], ["B", 0.1453, 0.0244, 0.9493], ["B", 0.4823, 0.0647, 0.796], ["O", 0.0702, 0.2569, 0.8258], ["O", 0.5582, 0.9927, 0.6171], ["O", 0.573, 0.5959, 0.7889], ["B", 0.9306, 0.8452, 0.7829], ["O", 0.6082, 0.5211, 0.6946], ["O", 0.0576, 0.3966, 0.7603], ["B", 0.6634, 0.5704, 0.6694], ["O", 0.6149, 0.2521, 0.7092], ["Ti", 0.1073, 0.134, 0.7962], ["B", 0.3812, 0.4084, 0.9035], ["B", 0.7943, 0.1008, 0.675], ["O", 0.8873, 0.726, 0.7671], ["O", 0.4388, 0.5393, 0.9137], ["Ti", 0.4918, 0.6765, 0.9402], ["B", 0.3564, 0.5661, 0.6322], ["B", 0.925, 0.0982, 0.7512], ["O", 0.3504, 0.0896, 0.683], ["O", 0.8523, 0.7365, 0.622], ["O", 0.2086, 0.4192, 0.7228], ["O", 0.32, 0.2942, 0.9214], ["B", 0.7076, 0.2544, 0.6901], ["B", 0.2021, 0.8273, 0.6416], ["Ti", 0.2414, 0.8026, 0.8629], ["B", 0.3933, 0.4619, 0.8542], ["O", 0.8262, 0.9658, 0.7421], ["O", 0.4693, 0.4727, 0.831], ["B", 0.0892, 0.3376, 0.7383], ["O", 0.2267, 0.3435, 0.9625], ["O", 0.2743, 0.7036, 0.8376], ["B", 0.3968, 0.0433, 0.6619], ["B", 0.8228, 0.1711, 0.9385], ["O", 0.8931, 0.1796, 0.9618], ["B", 0.3289, 0.6188, 0.8344], ["O", 0.1276, 0.2817, 0.6189], ["O", 0.0273, 0.9783, 0.9634], ["O", 0.234, 0.2186, 0.6725], ["O", 0.1609, 0.9712, 0.925], ["O", 0.6638, 0.691, 0.7314], ["Ti", 0.6817, 0.76, 0.7698], ["B", 0.288, 0.5604, 0.7284], ["Ti", 0.365, 0.2774, 0.7453], ["O", 0.3408, 0.6721, 0.9612], ["B", 0.5282, 0.011, 0.8892], ["O", 0.3933, 0.6191, 0.8103], ["O", 0.3229, 0.5354, 0.8564], ["O", 0.7307, 0.5837, 0.9336], ["B", 0.564, 0.0743, 0.9392], ["O", 0.4678, 0.7966, 0.9193], ["O", 0.6736, 0.8028, 0.6221], ["O", 0.0355, 0.9804, 0.62], ["O", 0.7741, 0.1796, 0.6942], ["O", 0.0239, 0.494, 0.6255], ["O", 0.3822, 0.0724, 0.8113], ["B", 0.1357, 0.5377, 0.7649], ["B", 0.8064, 0.1461, 0.8874], ["B", 0.2776, 0.1543, 0.6906], ["O", 0.4456, 0.9565, 0.7783], ["O", 0.0374, 0.6643, 0.8617], ["O", 0.0042, 0.2005, 0.7321], ["O", 0.3082, 0.9599, 0.6413], ["O", 0.2154, 0.827, 0.9634], ["O", 0.0319, 0.4992, 0.692], ["B", 0.4791, 0.5609, 0.8094], ["O", 0.9674, 0.7344, 0.9201], ["B", 0.61, 0.0532, 0.6416], ["O", 0.2517, 0.2543, 0.775], ["B", 0.4934, 0.8896, 0.7614], ["Ti", 0.7845, 0.8852, 0.7066], ["B", 0.5834, 0.5597, 0.7204], ["B", 0.2697, 0.0428, 0.827], ["B", 0.8704, 0.6621, 0.9403], ["O", 0.0854, 0.6028, 0.7812], ["O", 0.482, 0.0336, 0.9156], ["O", 0.6178, 0.174, 0.7998], ["B", 0.2759, 0.2751, 0.9478], ["B", 0.9734, 0.6458, 0.8383], ["O", 0.5742, 0.8381, 0.7722], ["O", 0.6407, 0.7965, 0.9616], ["O", 0.4268, 0.4966, 0.6229], ["O", 0.4772, 0.4582, 0.7354], ["B", 0.6992, 0.2599, 0.7788], ["O", 0.2693, 0.4993, 0.6545], ["O", 0.7138, 0.7094, 0.6627], ["O", 0.9523, 0.1235, 0.7788], ["O", 0.2719, 0.1498, 0.9603], ["B", 0.7439, 0.7522, 0.635], ["O", 0.8611, 0.0303, 0.6824]]}, "definitions": "The barrier for holes is the channel's valence edge less the insulator's, and that for electrons is the insulator's conduction edge less the channel's. By our own rule, the glass's valence edge passes over one filled level for every 20 anions, which in oxides usually puts it 0.2 to 0.7 eV under the highest, and with nitrogen can put it further. Its conduction edge passes over up to as many empty levels that are spread over fewer than ten atoms.", "run_times": ["r²SCAN and HSE06 on the channel's crystal (4 atoms): 11 s on 16 vCPUs (Intel Xeon).", "melt, quench and vibrations of the glass with PET-MAD, 6 runs (130 atoms): 1,421 to 1,975 s each on 4 vCPUs (Intel Xeon).", "r²SCAN relaxation of the glass in the DFT code, 6 runs (130 atoms): 247 to 1,695 s each on 16 vCPUs (AMD EPYC, Intel Xeon).", "levels of the glass in the DFT code, once with HSE06 and twice with dielectric-dependent PBE0, 6 runs (130 atoms): 277 to 676 s each on 16 vCPUs (AMD EPYC).", "melt and quench of the insulator on the channel with PET-MAD, 10 runs (307 atoms): 823 to 2,162 s each on 16 vCPUs (AMD EPYC, Intel Xeon).", "r²SCAN relaxation of the stack in the DFT code, 10 runs (397 atoms): 432 to 955 s each on 16 vCPUs (AMD EPYC, Intel Xeon)."]}